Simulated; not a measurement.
{"formula": "Y3ScC2Se2", "space_group": "P3m1", "property": "electric field gradients and quadrupole couplings", "method": {"name": "r²SCAN", "program": "dft", "known_error": "In our tests on 74 crystals, 83 quadrupole couplings of various elements lay typically 10% from the measured ones, and within 25% four times in five, though small ones can be far off."}, "notes": ["The gradients are for atoms at rest. Vzz is the tensor's principal value of largest size. A coupling is the size of eQVzz/h, for the isotope's tabulated quadrupole moment Q (Stone, IAEA, INDC(NDS)-0833, 2021). A site's number counts its element's sites in the structure's order."], "caution": "The crystal's structure or ground state is in some doubt; see the notes after the results.", "values": {"sites": {"Y1": {"Vzz_1e21_V_per_m2": 0.92, "asymmetry": 0.0}, "Y2": {"Vzz_1e21_V_per_m2": 0.162, "asymmetry": 0.0}, "Y3": {"Vzz_1e21_V_per_m2": 0.43, "asymmetry": 0.0}, "Sc": {"Vzz_1e21_V_per_m2": 0.31, "asymmetry": 0.0, "Vzz_axis": "along c", "isotope": "45Sc", "quadrupole_coupling_size_MHz": 1.62, "highest_NQR_line_MHz": 0.348}, "C1": {"Vzz_1e21_V_per_m2": 0.43, "asymmetry": 0.0}, "C2": {"Vzz_1e21_V_per_m2": 0.2, "asymmetry": 0.0}, "Se1": {"Vzz_1e21_V_per_m2": 4.26, "asymmetry": 0.0}, "Se2": {"Vzz_1e21_V_per_m2": 6.14, "asymmetry": 0.0}}}, "structure": {"cell": {"a": 3.705, "c": 13.01}, "sites": [["Y", "1a", 0, 0, 0], ["Y", "1a", 0, 0, 0.3073], ["Y", "1b", "1/3", "2/3", 0.5132], ["Sc", "1b", "1/3", "2/3", 0.8064], ["C", "1c", "2/3", "1/3", 0.4105], ["C", "1c", "2/3", "1/3", 0.8985], ["Se", "1a", 0, 0, 0.668], ["Se", "1b", "1/3", "2/3", 0.154]], "relaxed_in": "r²SCAN", "starting_structure": "a calculated one from the Open Quantum Materials Database"}, "ground_state": {"method": "r²SCAN", "program": "dft", "energy_above_hull_meV_per_atom": 32, "magnetic_order": "none"}, "notes_on_the_results": {"notes": ["The remaining notes are on the crystal's structure and ground state.", "In r²SCAN, a gap as narrow as this crystal's is often half the real one, or less."]}, "run_times": {"this_property": ["r²SCAN single point with electric field gradients (8 atoms, 300 k-points): 7 s on 4 vCPUs (AMD EPYC)."]}}